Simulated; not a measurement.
{"formula": "AgHg(CO3)2", "space_group": "C2/c", "property": "refractive index and optical absorption", "method": {"name": "r²SCAN by independent particles, moved to HSE06's gap, without excitons, local fields, phonons or spin–orbit coupling", "program": "dft", "known_error": "We have no test on magnets, and in our tests on 54 other crystals with direct gaps over 1.2 eV, it missed the refractive index measured below the gap by 3% on average."}, "notes": ["The onsets share the error of HSE06's gap. We have no test on such magnets, and in our tests on 44 magnetic insulators of 3d metals HSE06 missed the measured gap by 0.7 eV on average.", "The remaining notes are on the crystal's structure and ground state.", "r²SCAN can choose the wrong magnetic order, or give one to a crystal that really has none."], "caution": "The crystal's structure or ground state is in some doubt; see the notes after the results.", "values": {"refractive_index_at_long_wavelengths": 2.52, "electronic_permittivity": 6.37, "refractive_index_at_589_nm": 1.81, "refractive_index_at_589_nm_by_polarisation": {"at 4° from c": 1.64, "along b": 2.02, "nearly perpendicular to the bc plane": 1.91}, "birefringence_at_long_wavelengths": 0.837, "birefringence_at_589_nm": 0.374, "abbe_number": null, "onset_of_direct_absorption_at_1_per_μm_eV": 1.35, "onset_above_band_gap_eV": 0.03, "onset_of_direct_absorption_at_10_per_μm_eV": 1.46, "direct_absorption_at_589_nm_per_μm": 31, "efficiency_of_an_ideal_solar_cell_0.5_μm_thick_by_direct_absorption_percent": 32.6}, "structure": {"cell": {"a": 8.351, "b": 10.104, "c": 6.012, "beta": 106.93}, "sites": [["Ag", "4e", 0, 0.116, 0.25], ["Hg", "4e", 0, 0.6235, 0.25], ["C", "8f", 0.2482, 0.1448, 0.7437], ["O", "8f", 0.1239, 0.0805, 0.6107], ["O", "8f", 0.1309, 0.4227, 0.1263], ["O", "8f", 0.2495, 0.2283, 0.2527]], "relaxed_in": "r²SCAN", "starting_structure": "a calculated one from the Alexandria database"}, "ground_state": {"method": "r²SCAN", "program": "dft", "energy_above_hull_meV_per_atom": 35, "magnetic_order": "antiferromagnetic"}, "notes_on_the_results": {"notes": ["Every transition is moved up by 1.02 eV, which makes the least direct gap 1.35 eV, as in HSE06. The band gap in HSE06 is 1.32 eV, and without phonons nothing is absorbed between the two.", "The transition across r²SCAN's least direct gap is weak: its Kane energy 2|p|²/m is 0.05 eV, as a mean over polarisations. No transition at that point up to 3.0 eV higher has a mean Kane energy of 1 eV.", "The polarisations' onsets lie close together: their spread, from where one reaches 1 per μm to where all do, is 0.05 eV.", "Up to 8 eV, the mean ε₂, smoothed by 0.1 eV, has peaks of 10 at 1.7 eV, 2.9 at 3.0 eV and 1.8 at 5.6 eV.", "Light of 589 nm lies above the direct gap, so the index there is the real part of a complex one, which we haven't tested and which can change fast with the wavelength. The mean index doesn't rise from 656 nm to 486, where it is 1.77 and 1.36, so it has no Abbe number.", "Sunlight (AM1.5G) offers 35.4 mA/cm² above the band gap of 1.32 eV, of which a film 500 nm thick on a mirror, with no reflection at its front, absorbs 34.5. With only the radiative loss of a perfect absorber with that gap, a film's efficiency would be 32.6%. That is as uncertain as the absorption near the edge.", "The shift exceeds the gap that it corrects, so the strength of the absorption near the edge is uncertain. Where that absorption is strong, the index is uncertain too, even at long wavelengths. In a magnet one shift for all transitions is crude, and those within an ion's own shell, which colour many such crystals, are missing. Local fields, which are strong in a molecule or a molecular ion, would lower the index most along its bonds, and can halve the birefringence, though they hardly changed a carbonate's. If p, d or f levels of Hg form a band edge, spin–orbit coupling mixes them, which can brighten a weak or forbidden transition, though not one that parity forbids.", "The remaining notes are on the crystal's structure and ground state.", "The ground state's band edges weren't searched for again with spin–orbit coupling, so its gap with that may be too wide.", "Without a U, the gap in r²SCAN of a compound with moments on an open d shell can be several times too narrow."]}, "run_times": {"this_property": ["HSE06 single point with band energies (40 atoms, 20 k-points, bands at 10 k-points, spin-polarised): 2.3 min on 32 vCPUs (Intel Xeon).", "r²SCAN single point with independent-particle optics (40 atoms, 80 k-points, 40-point k-mesh for the optics, 275 bands, k·p interpolation between the k-points, spin-polarised): 1.7 min on 16 vCPUs (Intel Xeon).", "r²SCAN single point with independent-particle optics (40 atoms, 80 k-points, 1 k-point for the optics, 46 empty bands, spin-polarised): 4.9 min on 16 vCPUs (Intel Xeon).", "Together these used 3.0 vCPU-hours."]}}